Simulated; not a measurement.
{"material": "Pnma SrHfO₃(010) on Fm-3m Al(100)", "what": "A dielectric film's permittivity, and the inverse capacitance of its ideal interface, calculated in r²SCAN+rVV10", "check_against_measurements": "The interface capacitance from this method failed its check against measurements, so it is only an ideal, abrupt interface's and shouldn't be taken for a real device's. On six measured capacitors it did worse than guessing, being about 60 m²/F too low for two of amorphous Al₂O₃, for which sapphire stood in, and from 7 too low to 9 too high for the others. The permittivities were far better than guessing, but also missed the bars that were set beforehand: the static one through a few crystals with soft modes, and the electronic one narrowly.", "cell": {"method": "Both lattices are from r²SCAN+rVV10 in VASP, and the electrode is strained to fit the film. This is the pair's smallest fit, whose faces needn't be those that would grow. The learned potential PET-MAD, with D3's dispersion, relaxed 32 placings and chose the endings and how the two lie. r²SCAN+rVV10 in our DFT code then relaxed the stack to 0.01 eV/Å, within any symmetry that it nearly had, and with the electrode's last 3 Å held where that potential left it. The DFT runs have no spin. It wasn't searched for unstable modes, and nothing tests whether the two would react.", "film": {"bulk_lattice_lengths_A": [5.779, 8.146, 5.761], "atoms": 70, "thickness_between_outer_atoms_A": 26.8, "plane_at_the_interface_before_relaxing": "2 Hf and 2 O"}, "electrode": {"bulk_lattice_lengths_A": [3.978, 3.978, 3.978], "atoms": 20, "thickness_between_outer_atoms_A": 8.1, "plane_at_the_interface_before_relaxing": "4 Al", "strain_in_the_plane": "+2.7% and +2.4%"}, "shortest_distance_across": "1.87 Å, from the electrode's Al to the film's O"}, "with_frozen_ions": {"method": "r²SCAN+rVV10, with electrons and then holes drawn in by a charged sheet over the film. The ions are frozen.", "program": "our DFT code", "no_value": "The gate changed the filling of the film's own levels by more than our limit, which is 2% of the added carriers, with both electrons and holes. That says nothing of a real stack's leakage, since this functional's gaps are too narrow and the levels may belong to the film's cut faces."}, "bulk_crystal": {"method": "The dielectric response of the film's bulk crystal in r²SCAN+rVV10, along the film's normal, at 0 K and in a fixed cell", "program": "our DFT code", "known_error": "Against measurements, the electronic value was 5% too high on average (41 crystals). The static one was a median of 5% off (43), but up to 60% too high where a mode is soft, and over three times too high in rutile.", "pressure_at_this_lattice_GPa": -0.3, "static_permittivity": 29.0, "electronic_permittivity": 4.09}, "structure": {"about": "As relaxed above. The first 70 atoms are the film's.", "cell_in_the_plane_A": [[5.761, 0.0], [0.0, 5.779]], "symbols": "Sr Sr O O O O Hf Hf O O Sr Sr O O O O Hf Hf O O Sr Sr O O O O Hf Hf O O Sr Sr O O O O Hf Hf O O Sr Sr O O O O Hf Hf O O Sr Sr O O O O Hf Hf O O Sr Sr O O O O Hf Hf O O Al Al Al Al Al Al Al Al Al Al Al Al Al Al Al Al Al Al Al Al", "positions_A": "3.00 0.21 42.66; 5.65 3.10 42.66; 3.23 2.74 42.80; 5.41 5.63 42.80; 1.17 1.72 41.02; 1.72 4.61 41.02; 0.02 0.02 40.80; 2.87 2.91 40.80; 4.58 4.07 40.52; 4.06 1.18 40.52; 2.90 5.62 38.71; 5.74 2.73 38.71; 2.51 2.97 38.73; 0.38 0.08 38.73; 4.13 1.24 36.97; 4.52 4.13 36.97; 2.88 2.88 36.69; 0.00 -0.01 36.69; 1.64 4.52 36.40; 1.25 1.63 36.40; 2.85 0.15 34.66; 0.03 3.03 34.66; 3.28 2.80 34.65; 5.36 5.69 34.65; 1.25 1.63 32.91; 1.63 4.52 32.91; 0.00 -0.01 32.62; 2.88 2.88 32.62; 4.51 4.14 32.32; 4.13 1.25 32.32; 2.91 5.62 30.59; 5.73 2.73 30.59; 2.48 2.97 30.58; 0.41 0.08 30.58; 4.13 1.25 28.85; 4.51 4.14 28.85; 2.88 2.88 28.55; 0.00 -0.01 28.55; 1.63 4.52 28.24; 1.25 1.63 28.24; 2.85 0.15 26.52; 0.03 3.04 26.52; 3.29 2.80 26.51; 5.36 5.68 26.51; 1.25 1.63 24.77; 1.64 4.52 24.77; 0.00 -0.01 24.48; 2.88 2.88 24.48; 4.51 4.14 24.18; 4.13 1.25 24.18; 2.91 5.62 22.45; 5.73 2.73 22.45; 2.49 2.97 22.44; 0.40 0.08 22.44; 4.15 1.26 20.71; 4.49 4.15 20.71; 2.88 2.87 20.41; 0.00 5.76 20.41; 1.60 4.49 20.13; 1.28 1.60 20.13; 2.87 0.09 18.42; 0.01 2.98 18.42; 3.33 2.83 18.36; 5.31 5.72 18.36; 1.40 1.49 16.94; 1.49 4.38 16.94; 0.11 0.02 16.39; 2.78 2.91 16.39; 4.36 4.30 15.99; 4.29 1.41 15.99; 4.32 4.32 6.00; 0.00 2.88 8.00; 4.32 4.32 10.00; 5.72 2.88 12.03; 4.34 4.31 14.12; 1.44 4.32 6.00; 2.88 2.88 8.00; 1.44 4.32 10.01; 2.90 2.88 11.99; 1.45 4.33 13.85; 4.32 1.43 6.00; 0.00 5.77 8.00; 4.32 1.43 10.00; 5.75 5.77 11.99; 4.30 1.43 14.12; 1.44 1.43 6.00; 2.88 5.77 8.00; 1.44 1.43 10.01; 2.92 5.77 12.03; 1.43 1.44 13.85"}, "run_times": ["structure search with the learned potential PET-MAD and D3 (90 atoms): 197 s on 16 vCPUs (AMD EPYC).", "r²SCAN+rVV10 relaxation of the stack in our DFT code (90 atoms): 333 s on 16 vCPUs (AMD EPYC).", "r²SCAN+rVV10 gating of the stack with frozen ions in our DFT code, 2 runs (90 atoms): 426 to 473 s each on 16 vCPUs (AMD EPYC).", "r²SCAN+rVV10 dielectric response of the bulk crystal in our DFT code (20 atoms): 150 s on 16 vCPUs (AMD EPYC)."]}